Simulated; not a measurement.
{"formula": "EuAg5", "space_group": "P6/mmm", "property": "magnetic moments under pressure", "method": {"name": "r²SCAN, from cells of slightly less and more volume with the shape and atoms relaxed, at 0 K", "program": "dft", "known_error": "In our tests of r²SCAN on three strongly magnetic metals, the net moment's fall with pressure was within 12% of the measured one in two of them, but three times too small in YFe₂, and in 29 crystals whose d ln m/d ln V was 1 or more, another meta-GGA found no magnetic order in half, and typically differed by a factor of two in the rest."}, "notes": ["The remaining notes are on the crystal's structure and ground state.", "r²SCAN puts Eu's filled 4f levels too high, which narrows the gap of a compound of divalent Eu or closes it, and its volume can be 5% too small.", "r²SCAN can choose the wrong magnetic order in a metal."], "values": {"log_moment_slope_with_log_volume": -0.03, "hydrostatic_bulk_modulus_GPa": 72.6}, "structure": {"cell": {"a": 5.635, "c": 4.629}, "sites": [["Eu", "1a", 0, 0, 0], ["Ag", "2c", "1/3", "2/3", 0], ["Ag", "3g", 0.5, 0, 0.5]], "relaxed_in": "r²SCAN", "starting_structure": "a measured one from the Crystallography Open Database"}, "ground_state": {"method": "r²SCAN", "program": "dft", "energy_above_hull_meV_per_atom": 0, "magnetic_order": "ferromagnetic"}, "notes_on_the_results": {"notes": ["With 2% less and more volume (steps of 0.02 in ln V), and the shape and atoms relaxed, in the same magnetic order, the pressure changes by +1.53 and −1.37 GPa, which is a bulk modulus of 72.6 GPa. Each 1% of volume changes a by 0.39% and c by 0.23%.", "The integral of the spin density's size, which is 1.22 μB per atom, changes by +0.04% when squeezed and by −0.09% when stretched, so d ln m/d ln V is −0.03. The net moment changes by +0.003 and −0.007 μB per formula unit."]}, "run_times": {"this_property": ["r²SCAN relaxation in a fixed cell, 5 runs (6 atoms, 891 k-points, spin-polarised, 1 step): 11 to 15 s each on 16 vCPUs (AMD EPYC), summing to 65 s."]}}